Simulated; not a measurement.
{"material": "amorphous SiO₂/largely crystalline HfO₂ with an oxide layer of Tc, at 10.9×10¹⁴ cations/cm²", "family": "thinner and thicker dipole layers between amorphous silica and largely crystalline hafnia", "design": {"dopant": "Tc", "codopant": null, "share": 50, "cations": 12}, "added_cations_1e14_per_cm2": {"Tc": 10.88}, "method": "Learned potentials made this structure. NEP89 quenched the two films, and PET-MAD relaxed them, and then, with every mass set to 25 u, melted the middle of the stack at 5000 K, held it at 3200 K for 4.5 ps, cooled it to 1400 K in 9 ps and then to 100 K, and relaxed it. r²SCAN at 500 eV (PAW, Γ point, dipole correction) then relaxed it for up to 12 steps, towards 0.12 eV/Å. Atoms tagged 0 stayed where the potentials put them, and those tagged 2 moved as one body. The undoped stacks' and crystalline oxides' values were calculated beforehand in the DFT code, with the same PAW files. A threshold shift is the vacuum step of a blank, which is the same stack with a layer of HfO₂, less this stack's. In trials with Tc alone, at eight cations a cell, no chain of bonds joined the silica to the hafnia in 8 of 11 cells. The shift of such a cell is that of two separate faces with the oxide between them, and not of a bonded gate stack. The blank's layer has as many cations as this one. What HSE06 adds to the blank is taken from a blank with eight. No cell was tested for whether bonds still join the silica to the hafnia.", "check_against_measurements": "At this dose the method failed its check. With La, Al and Y, mean shifts from the blank were 0.37 V off, where predicting no shift gives 0.29, though the three came out in the measured order. From the stack with no layer, which wasn't the check's zero, they were 0.20 V off. The measured values were interpolated or scaled from other doses, and the other elements and quantities are unchecked at this one. No measured shift was compared for Tc.", "limits": "There is no silicon channel, gate metal or fixed charge, and the layer was put at the interface by hand. The potentials have no explicit long-range electrostatics. PET-MAD's energies favour large dipoles more than r²SCAN's do, so it probably exaggerates differences between layers. The slab's free faces can set its gap. The melt's height is fixed by an assumed volume for each oxide, which the added thickness mostly repeats.", "note": "This is one small glass. Its step scatters from glass to glass by 0.6 to 1.2 V, depending on the layer, so only the mean of many is a prediction. A state's shares are as the DFT code divides it among the atoms, and another division would give other shares.", "zero_of_the_shifts": "The blank only adds HfO₂ to HfO₂, which should shift nothing, yet its vacuum step lies 0.41 ± 0.05 V from that of the stack with no layer, for an unknown cause. So the zero of these shifts is unsure by about that much, and those from the blank were mostly more negative than the measured ones.", "left_out_of_the_mean_because": "the gap was under 0.2 eV", "r2SCAN": {"vacuum_step_hafnia_less_silica_eV": -0.197, "slab_gap_eV": 0.004, "highest_filled_state_shares": {"O": 0.44, "Si": 0.0, "Hf": 0.03, "Tc": 0.52}, "lowest_empty_state_shares": {"O": 0.44, "Si": 0.01, "Hf": 0.0, "Tc": 0.55}, "threshold_shift_V": -0.888, "largest_force_left_eV_per_angstrom": 0.688, "dopants": {"Tc": {"effective_coordination_number": 3.8, "oxygen_bond_angstrom": 1.724, "share_of_its_oxygens_on_Si": 0.09, "share_of_its_oxygens_on_Hf": 0.28}}, "Si_O_Si_bridges": 46, "oxygens_on_one_Si": 4, "O_O_bonds": 1}, "structure_from_the_learned_potentials": {"cell_angstrom": [10.5, 10.5, 35.0], "elements": "O O O Si O O Si O O Si Si Si O O Si Si O Si O Si O Si Si Si O O Si O Si O O O Si Si O O Si O O Si O O Si O O O O O O O O O O Si O Si Si O O Si O O O O O O O O Si O O O O O O O Hf Hf Hf Hf Hf Hf O Hf O Hf O O O O Hf O Hf O O O Hf O O Hf O O O O O O Hf Hf O O O O Hf Hf O O O O O O O O O O Hf O O O O O Hf Hf Hf Hf O Hf O Hf O O O O O Hf O O O O O Tc O O O O O O Tc O Tc O O O Tc O O O O O O O O Tc Tc O Tc O O O O Tc O O O O O O Tc O Tc O O O Tc Tc O O O O", "tags": "100100001000001110111101111100100010100001000010111100110001100001110101211222212111111212221122221122111111212121212111212221212211222212121221111111111111111111111111111111111111111111111111111111", "positions_angstrom": [[1.246, 10.299, 12.698], [1.394, 6.51, 7.334], [8.62, 4.161, 5.076], [0.628, 6.55, 10.765], [8.257, 10.079, 8.616], [5.277, 7.773, 5.548], [3.845, 8.242, 6.116], [9.301, 0.424, 6.514], [4.936, 8.456, 10.07], [4.896, 7.31, 8.827], [1.675, 0.043, 8.702], [8.517, 4.153, 8.204], [9.757, 8.275, 7.248], [2.667, 0.768, 7.665], [8.432, 10.023, 10.226], [7.151, 2.356, 10.887], [5.828, 2.434, 11.857], [6.628, 7.547, 6.402], [4.436, 5.946, 9.594], [2.823, 0.079, 12.978], [4.13, 1.954, 9.855], [7.442, 7.638, 12.021], [4.367, 3.67, 6.119], [5.012, 8.938, 11.638], [9.953, 9.915, 10.73], [10.076, 5.541, 11.496], [8.59, 4.996, 11.085], [1.023, 7.945, 11.521], [2.022, 5.938, 5.951], [6.277, 7.185, 7.969], [7.572, 6.058, 11.753], [3.202, 4.806, 5.984], [3.911, 0.792, 6.654], [8.727, 9.536, 7.166], [6.543, 2.69, 9.405], [3.847, 7.892, 7.72], [0.907, 9.568, 11.292], [3.892, 2.138, 5.696], [4.679, 3.568, 7.708], [0.535, 7.675, 8.054], [0.061, 2.708, 6.245], [8.216, 3.459, 11.441], [7.195, 4.681, 5.747], [7.486, 8.92, 6.334], [1.434, 8.998, 8.298], [0.747, 5.16, 5.234], [8.498, 8.066, 13.202], [3.81, 9.864, 5.873], [10.435, 7.049, 9.405], [7.853, 0.906, 10.834], [5.897, 7.831, 12.447], [3.365, 1.49, 12.37], [7.202, 4.192, 7.284], [10.064, 4.243, 5.896], [5.069, 1.734, 18.082], [3.488, 5.473, 10.839], [5.148, 2.332, 8.637], [7.341, 6.294, 5.685], [0.371, 0.977, 8.501], [4.247, 2.435, 11.403], [1.969, 10.34, 10.284], [2.702, 7.331, 5.362], [9.688, 4.899, 7.347], [8.979, 2.593, 8.321], [5.714, 4.137, 5.269], [1.946, 5.681, 10.428], [3.743, 3.975, 11.368], [8.355, 5.052, 9.503], [9.943, 1.676, 7.369], [3.736, 6.428, 12.135], [5.21, 1.019, 7.65], [5.826, 10.317, 12.078], [9.971, 0.821, 29.924], [1.1, 2.387, 24.33], [2.945, 3.331, 17.298], [1.221, 3.214, 27.908], [2.974, 4.631, 28.389], [1.221, 1.969, 29.496], [8.227, 7.213, 29.499], [1.143, 9.572, 22.538], [6.473, 4.632, 28.388], [6.139, 3.179, 23.956], [5.245, 6.925, 24.086], [8.367, 6.176, 25.895], [4.597, 4.097, 19.32], [7.943, 1.457, 26.015], [1.213, 4.917, 24.111], [8.233, 8.463, 27.916], [3.261, 7.285, 25.884], [1.223, 5.742, 28.108], [9.974, 9.878, 28.402], [1.225, 8.463, 27.916], [2.8, 3.544, 24.552], [9.865, 4.825, 26.341], [9.977, 8.51, 29.878], [2.973, 8.512, 29.872], [8.222, 1.966, 29.494], [2.971, 3.264, 29.864], [3.039, 3.349, 22.348], [10.025, 3.668, 24.716], [9.972, 3.262, 29.869], [4.722, 0.493, 28.105], [7.74, 7.908, 25.261], [0.126, 2.921, 18.409], [6.505, 10.406, 26.286], [6.944, 8.719, 22.932], [4.649, 0.707, 25.658], [1.149, 1.066, 25.905], [4.724, 5.746, 28.101], [8.038, 3.131, 24.762], [6.47, 3.263, 29.86], [1.854, 7.894, 23.549], [2.971, 9.88, 28.398], [9.109, 9.119, 24.682], [2.978, 6.069, 29.917], [3.072, 4.648, 26.245], [8.225, 0.49, 28.11], [10.397, 7.44, 25.297], [9.914, 8.509, 22.906], [1.089, 10.114, 24.479], [2.972, 0.823, 29.92], [1.453, 8.751, 20.633], [1.22, 0.491, 28.111], [4.72, 3.219, 27.905], [6.472, 9.88, 28.397], [8.376, 0.48, 24.121], [6.474, 6.069, 29.916], [9.975, 10.002, 26.317], [8.228, 3.214, 27.908], [8.225, 5.742, 28.105], [0.272, 6.544, 23.337], [4.6, 5.867, 25.823], [4.721, 1.969, 29.49], [4.726, 7.216, 29.495], [9.973, 6.068, 29.921], [9.974, 4.629, 28.393], [4.524, 1.843, 23.745], [1.224, 7.214, 29.5], [3.02, 1.977, 25.895], [6.475, 8.511, 29.869], [2.84, 10.026, 26.311], [4.724, 8.468, 27.913], [6.47, 0.823, 29.918], [1.723, 8.365, 25.666], [8.303, 5.014, 17.74], [2.865, 1.993, 20.022], [0.018, 0.18, 18.784], [0.106, 6.847, 19.004], [8.205, 2.398, 14.085], [3.616, 1.817, 21.724], [8.986, 8.579, 16.014], [4.94, 5.461, 14.628], [9.201, 6.259, 21.65], [7.218, 2.134, 22.477], [10.304, 0.649, 22.245], [7.74, 8.646, 10.785], [5.315, 8.424, 23.232], [5.186, 1.684, 21.154], [3.852, 2.771, 18.6], [4.6, 9.703, 24.207], [6.255, 3.757, 16.439], [2.788, 0.325, 22.185], [1.426, 7.086, 20.011], [2.71, 0.544, 17.45], [7.984, 4.283, 20.332], [1.289, 6.096, 21.46], [9.049, 5.54, 24.071], [2.973, 0.066, 14.596], [6.448, 9.505, 14.742], [3.111, 7.515, 14.71], [7.731, 6.104, 15.223], [8.392, 4.748, 21.878], [6.3, 0.416, 13.833], [10.472, 6.67, 14.721], [8.541, 0.993, 22.076], [9.535, 3.548, 22.479], [6.85, 4.824, 22.705], [5.886, 6.276, 17.494], [7.96, 1.152, 13.82], [1.873, 10.465, 16.104], [0.484, 0.874, 15.869], [6.022, 2.251, 25.753], [2.27, 4.976, 14.119], [8.877, 1.835, 20.407], [4.642, 4.484, 24.288], [3.58, 9.288, 12.31], [3.521, 6.08, 13.951], [9.901, 2.071, 26.112], [6.975, 5.242, 16.738], [5.273, 1.499, 14.562], [7.855, 10.165, 21.383], [4.515, 8.293, 21.76], [9.618, 1.613, 18.75], [8.97, 7.38, 14.862], [6.564, 5.316, 26.224], [2.819, 6.709, 19.167], [1.417, 8.882, 16.408], [8.404, 1.509, 17.587]]}, "structure_after_r2SCAN": {"cell_angstrom": [10.5, 10.5, 35.0], "elements": "O O O Si O O Si O O Si Si Si O O Si Si O Si O Si O Si Si Si O O Si O Si O O O Si Si O O Si O O Si O O Si O O O O O O O O O O Si O Si Si O O Si O O O O O O O O Si O O O O O O O Hf Hf Hf Hf Hf Hf O Hf O Hf O O O O Hf O Hf O O O Hf O O Hf O O O O O O Hf Hf O O O O Hf Hf O O O O O O O O O O Hf O O O O O Hf Hf Hf Hf O Hf O Hf O O O O O Hf O O O O O Tc O O O O O O Tc O Tc O O O Tc O O O O O O O O Tc Tc O Tc O O O O Tc O O O O O O Tc O Tc O O O Tc Tc O O O O", "tags": "100100001000001110111101111100100010100001000010111100110001100001110101211222212111111212221122221122111111212121212111212221212211222212121221111111111111111111111111111111111111111111111111111111", "positions_angstrom": [[1.28, 10.311, 12.713], [1.394, 6.51, 7.334], [8.62, 4.161, 5.076], [0.618, 6.571, 10.776], [8.257, 10.079, 8.616], [5.277, 7.773, 5.548], [3.845, 8.242, 6.116], [9.301, 0.424, 6.514], [4.96, 8.47, 10.036], [4.896, 7.31, 8.827], [1.675, 0.043, 8.702], [8.517, 4.153, 8.204], [9.757, 8.275, 7.248], [2.667, 0.768, 7.665], [8.415, 10.019, 10.234], [7.14, 2.353, 10.898], [5.815, 2.441, 11.84], [6.628, 7.547, 6.402], [4.422, 5.96, 9.607], [2.874, 0.061, 12.923], [4.12, 1.964, 9.841], [7.446, 7.626, 12.026], [4.367, 3.67, 6.119], [5.023, 8.926, 11.612], [9.936, 9.947, 10.75], [10.067, 5.55, 11.491], [8.585, 4.997, 11.081], [0.991, 7.973, 11.516], [2.022, 5.938, 5.951], [6.277, 7.185, 7.969], [7.559, 6.057, 11.717], [3.202, 4.806, 5.984], [3.911, 0.792, 6.654], [8.727, 9.536, 7.166], [6.545, 2.689, 9.398], [3.847, 7.892, 7.72], [0.892, 9.596, 11.308], [3.892, 2.138, 5.696], [4.679, 3.568, 7.708], [0.535, 7.675, 8.054], [0.061, 2.708, 6.245], [8.21, 3.464, 11.424], [7.195, 4.681, 5.747], [7.486, 8.92, 6.334], [1.434, 8.998, 8.298], [0.747, 5.16, 5.234], [8.48, 8.095, 13.189], [3.81, 9.864, 5.873], [10.436, 7.047, 9.399], [7.799, 0.886, 10.825], [5.881, 7.792, 12.414], [3.374, 1.494, 12.347], [7.202, 4.192, 7.284], [10.064, 4.243, 5.896], [5.499, 1.688, 18.014], [3.476, 5.485, 10.857], [5.148, 2.332, 8.637], [7.341, 6.294, 5.685], [0.371, 0.977, 8.501], [4.25, 2.448, 11.39], [1.949, 10.356, 10.283], [2.702, 7.331, 5.362], [9.688, 4.899, 7.347], [8.979, 2.593, 8.321], [5.714, 4.137, 5.269], [1.942, 5.712, 10.44], [3.728, 3.981, 11.363], [8.36, 5.055, 9.494], [9.943, 1.676, 7.369], [3.717, 6.412, 12.172], [5.21, 1.019, 7.65], [5.821, 10.278, 12.145], [10.454, 0.77, 29.787], [1.604, 2.378, 24.22], [3.281, 3.06, 17.106], [1.705, 3.164, 27.772], [3.458, 4.581, 28.253], [1.705, 1.918, 29.359], [8.711, 7.163, 29.362], [1.581, 9.602, 22.428], [6.957, 4.582, 28.252], [6.638, 3.248, 23.846], [5.53, 7.014, 24.0], [8.86, 6.178, 25.748], [4.914, 4.146, 19.016], [8.435, 1.438, 25.889], [1.704, 4.898, 23.977], [8.716, 8.412, 27.78], [3.674, 7.218, 25.856], [1.707, 5.691, 27.972], [10.458, 9.827, 28.265], [1.709, 8.413, 27.779], [3.321, 3.508, 24.408], [10.345, 4.803, 26.207], [10.461, 8.459, 29.742], [3.456, 8.461, 29.735], [8.706, 1.916, 29.357], [3.455, 3.214, 29.728], [3.454, 3.439, 22.146], [10.519, 3.659, 24.585], [10.456, 3.212, 29.733], [5.206, 0.443, 27.969], [8.196, 7.879, 25.03], [0.668, 3.086, 18.694], [6.994, 10.378, 26.179], [7.358, 8.334, 22.492], [5.152, 0.656, 25.559], [1.642, 1.062, 25.782], [5.208, 5.695, 27.964], [8.524, 3.116, 24.65], [6.954, 3.212, 29.723], [2.333, 7.907, 23.458], [3.455, 9.829, 28.262], [9.616, 9.086, 24.568], [3.461, 6.018, 29.781], [3.574, 4.592, 26.113], [8.709, 0.439, 27.973], [10.857, 7.412, 25.197], [10.39, 8.472, 22.793], [1.512, 10.104, 24.371], [3.456, 0.773, 29.784], [1.917, 8.786, 20.524], [1.704, 0.441, 27.974], [5.204, 3.169, 27.769], [6.956, 9.83, 28.261], [8.815, 0.425, 23.989], [6.958, 6.019, 29.78], [10.412, 10.0, 26.2], [8.712, 3.164, 27.771], [8.709, 5.692, 27.969], [0.799, 6.522, 23.209], [5.062, 5.854, 25.713], [5.205, 1.919, 29.353], [5.21, 7.165, 29.359], [10.457, 6.017, 29.785], [10.458, 4.579, 28.257], [4.893, 1.984, 23.573], [1.708, 7.164, 29.364], [3.527, 1.932, 25.765], [6.959, 8.461, 29.733], [3.353, 9.973, 26.152], [5.208, 8.417, 27.777], [6.954, 0.772, 29.782], [2.192, 8.335, 25.547], [8.654, 5.016, 17.588], [3.283, 2.005, 19.889], [0.458, 0.33, 18.684], [0.836, 6.782, 18.846], [8.569, 1.699, 13.483], [4.07, 1.879, 21.648], [9.151, 8.46, 15.994], [5.588, 5.402, 14.228], [9.83, 6.195, 21.506], [7.566, 2.076, 22.419], [10.677, 0.582, 22.089], [7.727, 8.638, 10.776], [5.751, 8.396, 22.996], [5.597, 1.669, 20.999], [4.236, 2.71, 18.449], [5.339, 9.844, 23.937], [6.904, 3.558, 16.066], [3.16, 0.424, 22.104], [2.066, 7.121, 19.927], [3.205, 0.236, 17.438], [8.47, 4.305, 20.201], [1.922, 6.13, 21.369], [9.558, 5.521, 23.928], [3.211, 0.01, 14.509], [6.247, 9.299, 14.903], [3.915, 7.491, 14.847], [8.351, 5.868, 14.909], [8.913, 4.746, 21.739], [6.367, 0.17, 13.955], [10.954, 7.026, 14.277], [8.892, 0.923, 21.974], [9.967, 3.481, 22.352], [7.378, 4.856, 22.59], [6.225, 6.092, 16.96], [8.168, 0.52, 13.826], [2.235, 10.406, 16.103], [0.994, 1.032, 15.959], [6.488, 2.202, 25.573], [2.917, 4.966, 14.531], [9.159, 1.823, 20.315], [5.118, 4.54, 24.138], [3.557, 9.261, 12.202], [4.06, 6.066, 13.975], [10.384, 2.051, 25.968], [7.467, 5.104, 16.397], [5.645, 1.534, 14.568], [8.185, 10.118, 21.278], [4.759, 8.299, 21.644], [10.102, 1.787, 18.747], [9.37, 7.417, 14.706], [7.052, 5.292, 26.052], [3.528, 6.867, 19.162], [1.578, 8.866, 16.26], [9.027, 1.87, 17.457]]}, "run_times": ["melt and quench of 2 cells with the learned potential PET-MAD, 64 runs (198 atoms): 2,517 to 8,341 s each on 4 vCPUs (AMD EPYC, Intel Xeon).", "r²SCAN relaxation, 91 runs (198 atoms): 390 to 1,770 s each on 16 vCPUs (AMD EPYC, Intel Xeon).", "HSE06 single point (198 atoms): 1,706 s on 16 vCPUs (AMD EPYC).", "r²SCAN relaxation, 2 runs (198 atoms): 1,779 to 1,845 s each on 16 vCPUs (AMD EPYC, Intel Xeon)."]}